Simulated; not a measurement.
{"formula": "Pr2Cr3Co14", "space_group": "R-3m", "property": "plasma frequency and Fermi velocity", "method": {"name": "r²SCAN", "program": "Our DFT code and BoltzTraP2 26.3.1", "known_error": "In our tests on 28 metals, its plasma frequencies missed the measured ones by 13% in the median and were mostly too high, most of all in the magnets Fe and FeSn, at 1.7 and 2.6 times the measured."}, "notes": ["BoltzTraP2 interpolated the bands from 1791 irreducible k-points. The sums over the Fermi surface are at 300 K, without spin–orbit coupling, averaged over magnetic domains. The plasma frequency is Drude's, unscreened. All electrons are taken to have one mean free path λ, which isn't calculated. Correlations that make electrons heavier are left out.", "These are the figures of the magnetic order that is given, and can change much with that order.", "The remaining notes are on the crystal's structure and ground state.", "Pr is calculated as trivalent, with its 4f electrons held in the core, so their moment and levels are left out. Its PAW file is pslibrary's, regenerated with an added f projector that was set by agreement with VASP.", "r²SCAN puts the magnetic metals Cr, Fe and Co too low in energy beside many of their compounds, so one that has been made can seem unstable, most of all where that element is among its competing phases.", "r²SCAN can give a metal moments that are too large, or that the real one lacks, and can choose the wrong order."], "caution": "The crystal's structure or ground state is in some doubt; see the notes after the results.", "structure": {"cell": {"a": 8.452, "c": 12.436}, "sites": [["Pr", "6c", 0, 0, 0.3392], ["Cr", "9d", 0.5, 0, 0.5], ["Co", "6c", 0, 0, 0.0914], ["Co", "18f", 0.2842, 0, 0], ["Co", "18h", 0.1679, 0.8321, 0.1697]], "relaxed_in": "r²SCAN", "starting_structure": "a calculated one from the Materials Project"}, "values": {"plasma_frequency_eV": 1.91, "rms_fermi_velocity_1e5_m_per_s": 1.32, "resistivity_times_mean_free_path_1e-16_ohm_m2": 22.1, "lowest_plasma_frequency_eV": 1.87, "highest_plasma_frequency_eV": 1.99, "resistivity_times_mean_free_path_along_best_axis_1e-16_ohm_m2": 20.0, "resistivity_times_mean_free_path_along_worst_axis_1e-16_ohm_m2": 23.3, "spin_polarisation_of_current_percent": 42}, "ground_state": {"method": "r²SCAN", "program": "our DFT code", "energy_above_hull_meV_per_atom": 193, "magnetic_order_without_4f_moments": "ferrimagnetic", "kind_of_order_is_decided_in_this_method": false}, "notes_on_the_results": {"notes": ["The plasma frequency is 1.87 eV in the ab plane and 1.99 along c, with a root mean square of 1.91.", "The resistivity times λ is 23.3 × 10⁻¹⁶ Ω m² in the ab plane and 20.0 along c, with a harmonic mean of 22.1.", "The mean plasma frequency is 1.61 eV for the majority spin and 1.02 eV for the minority spin, which add in squares. In these sums the two spins have 0.30 and 0.77 states per eV and atom, with root-mean-square velocities of 2.10 and 0.84 × 10⁵ m/s. With one relaxation time, the current's spin polarisation is 42%, in favour of the majority spin.", "The remaining notes are on the crystal's structure and ground state.", "The magnetic order is undecided, since the lowest states are too close to rank with confidence.", "In its magnetic order, a distortion shifts atoms by up to 0.05 Å, which is averaged out in the structure that is given."]}, "run_times": {"this_property": ["Our DFT code, r²SCAN single point with band energies, 19 runs (19 atoms, 336 k-points, spin-polarised): from 66 s (bands at 88 k-points) to 2.7 min (bands at 223 k-points) on 16 vCPUs (AMD EPYC), summing to 35 min.", "BoltzTraP2, band interpolation and Boltzmann transport, 4 runs (19 atoms, 27 bands): from 7 s (88 irreducible k-points) to 24 s (1,791 irreducible k-points) on 4 vCPUs (AMD EPYC), summing to 50 s.", "Together these used 9.5 vCPU-hours."]}}